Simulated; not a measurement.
{"material": "amorphous Fe₆₇Zr₂₀Co₁₃", "nominal_atomic_percent": {"Co": 13.0, "Fe": 67.0, "Zr": 20.0}, "how_its_cells_were_made": "The learned potential PET-OMat-S 1.0 cooled 4 melts of about 100 atoms (starting temperature 1600 to 1900 K) at 13 to 38 K/ps, with its pressure corrected to DFT's, to 45% of their starting temperature, and then to 300 K in a few ps. VASP, in r²SCAN at one k-point, with collinear spin from a ferromagnetic start, then relaxed each glass's atoms and volume at 0 K. So fast a quench leaves more disorder than a real glass has, and the composition may really crystallise or unmix.", "cell": "Number 1 of 4. One cell's values scatter about the glass's.", "atoms_in_the_cell": {"Co": 12, "Fe": 66, "Zr": 20}, "structure": {"method": "A learned potential's quench, relaxed in r²SCAN by VASP.", "cubic_cell_side_angstrom": 11.1, "positions_angstrom": {"Co": [[3.4, 6.54, 2.2], [2.65, 2.77, 11.09], [5.52, 8.8, 4.56], [0.23, 1.66, 0.04], [0.55, 1.98, 4.29], [5.43, 5.28, 1.58], [9.61, 9.99, 2.84], [0.75, 3.85, 2.95], [6.77, 8.37, 10.51], [8.94, 4.74, 10.6], [1.37, 2.35, 9.22], [4.17, 5.84, 7.99]], "Fe": [[4.21, 8.8, 2.7], [10.45, 5.76, 8.89], [1.01, 6.09, 2.04], [7.72, 10.19, 4.47], [6.83, 0.8, 8.08], [1.66, 0.28, 8.36], [0.68, 9.77, 9.91], [1.25, 4.43, 7.98], [4.81, 1.51, 6.06], [2.34, 6.11, 6.32], [5.57, 9.78, 8.78], [4.44, 7.71, 9.69], [9.3, 7.05, 2.57], [10.26, 1.82, 2.35], [7.81, 6.4, 0.91], [0.22, 10.74, 1.25], [7.05, 8.38, 6.18], [9.66, 4.5, 1.9], [7.42, 2.68, 9.73], [5.83, 3.45, 4.84], [8.11, 4.82, 8.26], [3.13, 4.1, 1.87], [0.24, 6.92, 6.77], [1.25, 3.95, 5.58], [1.62, 1.78, 1.94], [4.98, 3.42, 0.03], [1.7, 9.14, 6.92], [7.29, 11.08, 10.38], [2.42, 5.24, 3.95], [7.94, 4.48, 5.65], [6.54, 7.32, 8.29], [8.83, 6.73, 6.97], [7.29, 3.91, 0.97], [7.9, 2.45, 2.94], [10.1, 3.31, 9.11], [2.16, 0.68, 5.99], [10.54, 8.21, 8.62], [8.51, 2.58, 7.35], [3.85, 10.86, 7.34], [3.86, 4.37, 6.02], [3.41, 5.68, 11.06], [3.09, 9.63, 9.3], [9.43, 0.78, 4.41], [10.85, 10.3, 7.23], [5.14, 7.44, 0.87], [10.46, 6.7, 0.23], [8.67, 0.11, 6.53], [3.36, 4.04, 9.23], [3.67, 10.3, 4.9], [7.56, 4.98, 3.19], [6.02, 10.56, 6.22], [7.76, 6.88, 4.57], [8.56, 6.98, 9.66], [0.07, 8.37, 2.38], [10.14, 4.53, 6.82], [6.41, 1.6, 0.79], [8.99, 2.29, 0.4], [2.83, 2.51, 7.3], [2.28, 0.21, 11.07], [2.91, 10.78, 2.42], [7.3, 1.74, 5.47], [9.7, 3.24, 4.57], [5.49, 3.19, 2.53], [6.25, 5.84, 6.6], [4.02, 1.54, 1.39], [8.15, 0.25, 1.74]], "Zr": [[4.96, 10.13, 0.44], [2.21, 8.45, 0.73], [4.24, 8.2, 6.88], [2.12, 7.93, 4.25], [4.38, 1.28, 9.48], [0.75, 4.44, 11.01], [3.17, 2.42, 4.07], [9.78, 8.73, 5.28], [9.31, 9.11, 0.22], [5.84, 3.39, 7.62], [0.81, 10.71, 4.05], [9.71, 0.65, 9.34], [7.04, 8.59, 2.45], [1.85, 7.02, 9.02], [5.07, 6.15, 4.13], [5.69, 0.46, 3.42], [8.22, 9.36, 8.31], [10.53, 5.78, 4.41], [11.03, 1.89, 6.79], [6.1, 5.5, 10.01]]}}, "density": {"method": "The volume that VASP's r²SCAN gave after the learned potential's quench.", "known_error": "Against 31 measured amorphous metals it was 3% high on average, and its root-mean-square error in a change was 9%.", "g_per_cm3": 7.55}}